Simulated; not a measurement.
{"material": "amorphous Si₈₀N₂₀ at 2.373 g/cm³", "nominal_atomic_percent": {"N": 20.0, "Si": 80.0}, "how_its_cells_were_made": "Learned potentials (NEPs) cooled 6 melts of about 100 atoms (starting temperature 2700 to 3200 K) at 5.1 to 90 K/ps, at the stated density. Of several coolings of each, the amorphous one of lowest energy was annealed by the learned potential PET-MAD. The amorphous ones were 4 from NEP89 and 2 from the NEP fitted to PBEsol. VASP, in r²SCAN+rVV10 without spin, then relaxed each glass's atoms at 0 K. Springs hindered gas molecules from forming while it was hot. The density is an input. So fast a quench leaves far more dangling bonds than a real film has, and the composition may really crystallise or unmix.", "cell": "Number 6 of 6. One cell's values scatter about the glass's.", "atoms_in_the_cell": {"N": 20, "Si": 80}, "structure": {"method": "A learned potential's quench, last relaxed in r²SCAN+rVV10 by our DFT code.", "cubic_cell_side_angstrom": 12.092, "positions_angstrom": {"N": [[10.84, 0.02, 7.95], [0.22, 11.48, 5.59], [11.95, 2.58, 8.93], [8.69, 3.13, 2.67], [11.4, 2.6, 2.18], [11.23, 10.5, 3.11], [11.75, 9.39, 0.11], [10.07, 0.86, 3.88], [1.33, 9.63, 9.97], [11.4, 5.47, 8.46], [4.46, 0.25, 6.84], [9.75, 10.64, 5.66], [11.89, 3.47, 11.53], [1.51, 5.24, 0.67], [11.71, 6.5, 11.19], [2.07, 11.01, 7.56], [9.27, 8.21, 6.96], [9.45, 9.8, 9.11], [11.68, 9.56, 7.64], [10.74, 5.1, 1.4]], "Si": [[8.58, 0.55, 10.37], [12.02, 0.12, 0.23], [8.59, 6.39, 10.83], [2.97, 4.98, 4.01], [4.31, 10.01, 2.73], [0.94, 3.0, 10.28], [2.1, 0.28, 0.94], [5.02, 2.01, 11.59], [2.68, 2.02, 11.54], [6.81, 7.43, 9.67], [11.88, 2.96, 5.65], [6.47, 5.51, 1.43], [10.47, 4.62, 4.76], [3.49, 10.52, 0.52], [8.69, 3.63, 8.09], [8.98, 7.18, 5.59], [4.82, 9.03, 7.52], [6.19, 0.46, 6.84], [0.01, 10.46, 10.81], [4.09, 7.24, 6.2], [8.84, 2.37, 11.86], [2.63, 8.98, 11.05], [7.43, 10.8, 11.33], [10.91, 10.42, 1.33], [5.39, 5.61, 3.55], [11.13, 2.24, 0.46], [3.58, 10.84, 6.67], [0.55, 10.34, 4.23], [1.83, 7.7, 6.87], [2.21, 6.89, 0.86], [2.31, 4.65, 9.32], [0.97, 5.73, 7.77], [0.8, 8.04, 4.73], [4.39, 5.72, 0.28], [8.36, 7.23, 0.96], [1.27, 9.6, 8.18], [8.45, 9.58, 6.18], [1.99, 0.97, 3.18], [8.64, 1.85, 3.8], [8.6, 9.68, 0.97], [3.43, 1.53, 6.18], [7.41, 1.66, 8.53], [3.28, 3.47, 7.47], [3.29, 2.95, 2.85], [6.17, 3.15, 9.84], [11.97, 5.04, 0.13], [7.73, 9.6, 9.38], [7.83, 10.43, 3.03], [1.69, 4.31, 5.97], [7.28, 3.16, 1.51], [2.81, 4.01, 0.75], [8.27, 4.11, 10.41], [10.44, 6.77, 1.93], [5.92, 5.31, 8.84], [11.73, 1.62, 3.59], [10.3, 3.89, 2.56], [12.01, 7.72, 0.36], [10.76, 6.63, 9.69], [5.93, 11.74, 2.28], [11.84, 1.41, 7.67], [9.84, 11.2, 4.0], [4.08, 5.93, 10.08], [10.37, 8.58, 8.27], [6.44, 4.31, 5.23], [11.1, 10.92, 6.69], [8.49, 4.93, 6.07], [6.74, 10.36, 7.46], [7.3, 8.54, 4.38], [5.46, 11.78, 12.03], [5.54, 1.95, 2.76], [1.43, 0.25, 6.61], [10.91, 6.87, 4.26], [4.84, 7.9, 4.01], [2.45, 7.17, 3.23], [10.32, 11.28, 9.46], [6.52, 1.93, 4.91], [4.88, 5.06, 6.81], [4.47, 8.21, 9.76], [2.81, 11.04, 4.18], [10.98, 3.82, 8.15]]}}, "density": {"method": "It's an input.", "g_per_cm3": 2.37}, "pressure": {"method": "The static pressure at that density, in r²SCAN+rVV10 by our DFT code.", "known_error": "It was within 1.5 GPa of VASP's in 19 films. It depends on the quench, and isn't a prediction of a deposited film's stress.", "gpa": -2.4}, "thermal_conductivity": {"method": "Calculated by the harmonic theory of Allen and Feldman, in r²SCAN+rVV10 without spin, by our plane-wave PAW DFT code. That relaxed the cell's atoms again at its volume, to 0.003 eV/Å, and found its force constants by perturbation theory, at 500 eV and the k-point (¼, ¼, ¼). They were interpolated to 4×4×4 wavevectors. The long-ranged forces of the Born charges are left out in this cell, where the filled and empty levels at that k-point, which may be a defect's, lie within 0.5 eV, and the levels there are smeared by 0.05 eV. A mode's diffusivity sums its couplings to the others by the heat flux, and we gave that sum's delta function a Gaussian's standard deviation of 1.2 meV, which is four spacings of the lower half of the modes. The modes have Bose–Einstein statistics, and the structure is frozen at every temperature. Anharmonicity, the long free paths of sound waves, any electrons' heat and a film's interfaces are left out.", "known_error": "It failed its check, and can read far too low. For 17 films of silicon nitride, silicon and carbon at room temperature, it gave a median 0.7 of the measured value, and 0.4 to 1.0 for eight in ten. It told them apart no better than one constant does. Hydrogenated silicon came out at a third of the measured value, and a bulk diamond-like carbon at under a tenth. Three carbon films read 0.8 to 1.5 at room temperature, and 0.4 to 0.9 at 100 K.", "cautions": ["Some of these results are doubtful; see the notes after them."], "at_300_k_w_per_m_k": 0.774, "along_x_y_and_z_at_300_k_w_per_m_k": [0.776, 0.831, 0.715], "by_temperature_w_per_m_k": {"100 K": 0.431, "150 K": 0.588, "200 K": 0.681, "250 K": 0.738, "300 K": 0.774, "400 K": 0.816, "500 K": 0.837, "600 K": 0.849}, "notes_on_the_results": {"cautions": ["In this cell, halving or doubling the Gaussian changes the value at 100 K by 13%."]}}, "run_times": ["r²SCAN+rVV10 relaxation, perturbation theory and Allen–Feldman sums in our DFT code (100 atoms): 639 s on 16 vCPUs (AMD EPYC)."]}